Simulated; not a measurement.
{"step": "CoCl* → Co* + Cl*", "face": "CoAl(110)", "about": "Part of a network of reactions for the thermal atomic layer deposition of CoAl on itself. The slab was cut from the crystal at rev-vdW-DF2's lattice (a = 2.839 Å), and is 6.2 Å thick, with its lowest 50% of atoms held and Al and Co outermost. It's the face that NiAl and RhAl have lowest in rev-vdW-DF2, and its surface energy is 5% above that of CoAl's own lowest, (210), at the middle of the film's range of chemical potentials. In rev-vdW-DF2's tests of this slab with Cl, CO and an adatom, a finer k-mesh than the energies' moved an energy of adsorption by up to 0.02 eV (0.8%), a wider cell (where the site was the same) by 0.006 eV (0.3%), and more held layers by 0.04 eV (1.9%), where the percentages are of those energies' mean size. The clean slab has no moment in rev-vdW-DF2, but r²SCAN+rVV10 has a magnetic state that is 41 meV an atom lower, which isn't used.", "method": "Plane-wave PAW DFT in our DFT code. rev-vdW-DF2 made the structures and vibrations, from starts that learned potentials proposed, and r²SCAN+rVV10, optB88-vdW and RPBE are single points on those structures. optB88-vdW is close kin to rev-vdW-DF2, so their agreement shows little, and RPBE has no dispersion, so it binds large fragments too weakly. A star marks what is adsorbed. Each fragment is alone in its cell on a clean face, where a film that grows is crowded and rough. Energies are electronic, with no zero-point energy unless they say so. The slab is Al32Co32, with its lowest 32 atoms held, in a cell of 0.91 nm² by 22.5 Å, with a dipole correction. Its k-mesh is 2×2 shifted for structures and 3×3 shifted for energies, which are extrapolated from a Gaussian smearing of 0.2 eV. Each energy had a search for lower electronic states. rev-vdW-DF2's also tested for a magnet, and the other methods have spin only where it found one. Wavenumbers are with the slab held still, so by the reduced mass the stretch of a bond to one of its atoms is too low, by up to about half where that atom is much the lighter. Reactants and products are each at their lowest found, and apart, from runs that aren't among those timed here. Atoms count as bonded within 1.22 times the sum of their covalent radii plus 0.1 Å, and hollows of different stacking aren't told apart.", "search": "The learned potential PET-MAD began 18 scans and 40 guesses with the bonds half made, and refined the lowest, which it also tried at 24 other places. Another learned potential climbed from 32 copies of the lowest tops. DFT tried 3 of the lowest paths, and a lower one may exist. Moves between sites and conformers are taken to be faster than the step. One calculator jumped between all these structures, which is the likely cause of any warning on its trajectory's energy.", "known_errors": ["Against 15 barriers of small molecules on Ru, Rh, Ir and NiAl, derived from measurements (three are those of functionals that match molecular beams, one of them RPBE), the mean absolute error was 0.41 eV (46% of the mean size) in rev-vdW-DF2, 0.50 (55%) in r²SCAN+rVV10, 0.35 (39%) in optB88-vdW and 0.16 (18%) in RPBE. On average rev-vdW-DF2 put the 7 from the gas 0.56 eV (77%) too low, the 5 splittings on the surface 0.29 eV (31%) too low and the 3 recombinations 0.28 eV (22%) too high. In rev-vdW-DF2, 29 differences between them of over 0.2 eV (0.87 on average) were 58% off, and 86% had the right sign. So rev-vdW-DF2 missed our pass mark (0.2 eV and 25%, with differences under 50% off and 85% right in sign). RPBE met it. Trends between faces are barely tested. No measured case had a halogen, a precursor or a large ligand, or was on Mo or a silicide.", "In all 26 whole reactions that were checked against tabulated enthalpies (of metal halides, carbonyls and RuO₄), all four methods put the way from the gaseous precursor to the film too far uphill, by a mean 1.6 to 1.9 eV a molecule (47% to 57% of the mean size). Their spread doesn't show this error, and how it's shared among the steps is unknown.", "A random 162 steps were searched again on PET-MAD alone, about three times as hard and from another seed. In rev-vdW-DF2 its top was over 0.1 eV lower (about 14% of a typical barrier) in 24, and that much higher in 11. Only 10 of the lower ones were converged saddles that lead to the products, and those were at most 0.5 eV lower.", "As a test of the program alone, VASP made r²SCAN+rVV10 single points on the same structures for 1099 steps of smaller fragments without spin. Its barriers differed from our DFT code's by a mean 0.004 eV (0.6% of their mean size), and by at most 0.03."], "outcome": "The top is a saddle that was converged on DFT's forces, with a negative curvature along its mode. DFT relaxations from its two sides gave the structures before and after it. Those could stop at 0.05 eV/Å, so either may be a shelf and no true minimum.", "top_above_the_reactants_eV": {"rev-vdW-DF2": 0.44, "r²SCAN+rVV10": 0.41, "optB88-vdW": 0.47, "RPBE": 0.76, "range": "0.35 eV, 67% of their mean size (0.06 eV without RPBE)"}, "reaction_energy_eV": {"rev-vdW-DF2": -0.03, "optB88-vdW": 0.03, "RPBE": 0.27, "signs": "differ, but only by RPBE's"}, "rates": {"about": "By transition-state theory, at kT/h over the highest in free energy of the top and the two sides, with no tunnelling, diffusion or count of equivalent paths. Where two fragments meet, a constant is per site, and is to be multiplied by both coverages. The adsorbate's atoms vibrate harmonically on a rigid slab, with imaginary modes and those under 50 cm⁻¹ raised to that, which understates the entropy of what is loosely bound.", "°C": [200, 300, 400], "forward": {"rev-vdW-DF2_zero_point_change_to_the_top_eV": -0.01, "rev-vdW-DF2_prefactor_over_the_top_at_300_°C_per_s": "1.3e+12", "log10_rate_constant_per_s": {"rev-vdW-DF2": [7.5, 8.4, 8.9], "r²SCAN+rVV10": [7.9, 8.6, 9.2], "optB88-vdW": [7.2, 8.1, 8.7], "RPBE": [4.2, 5.6, 6.6], "range": [3.7, 3.0, 2.6], "range_without_RPBE": [0.7, 0.5, 0.5]}}, "backward": {"rev-vdW-DF2_zero_point_change_to_the_top_eV": -0.01, "rev-vdW-DF2_prefactor_over_the_top_at_300_°C_per_s": "5.1e+12", "log10_rate_constant_per_s": {"rev-vdW-DF2": [7.8, 8.6, 9.3], "r²SCAN+rVV10": [7.9, 8.8, 9.4], "optB88-vdW": [8.1, 8.9, 9.5], "RPBE": [7.6, 8.5, 9.1], "range": [0.5, 0.4, 0.4], "range_without_RPBE": [0.3, 0.3, 0.2]}}}, "in_rev-vdW-DF2": {"apart": {"CoCl*": "Co to 2 Al and 2 Co", "Co*": "Co to 2 Al and 2 Co", "Cl*": "Cl to 1 Al and 2 Co"}, "along_the_path": {"before": {"eV_against_the_top_on_the_structures_mesh": -0.08, "parting_Co1–Cl2_Å": 2.25, "bonded": "Co to 2 Al and 2 Co; Cl to 1 Co"}, "top": {"eV_against_the_top_on_the_structures_mesh": 0.0, "parting_Co1–Cl2_Å": 2.59, "bonded": "Co to 2 Al and 2 Co; Cl to 1 Al and 1 Co"}, "after": {"eV_against_the_top_on_the_structures_mesh": -0.15, "parting_Co1–Cl2_Å": 3.25, "bonded": "Co to 2 Al and 2 Co; Cl to 1 Al and 2 Co"}}, "at_the_top": {"bonds_to_the_slab_Å": {"Co1–Co(s)": [2.18, 2.29], "Co1–Al(s)": [2.48, 2.51], "Cl2–Co(s)": [2.33], "Cl2–Al(s)": [2.59]}, "own_bonds_Å": {"Co1–Cl2": 2.59}, "bader_charge_e": -1.01, "bader_charges_e": {"Co1": -0.38, "Cl2": -0.63}, "work_function_eV": {"clean": 5.0, "with_it": 4.79}, "d_band_centre_of_the_bonded_atoms_when_clean_eV": -0.72, "moment_of_the_cell_μB": 3.3, "largest_move_of_a_slab_atom_Å": 0.22, "wavenumbers_cm-1": "76i 69 122 161 195 217", "structure_Å": "Co1 0.00 0.00 1.43; Cl2 1.04 2.31 1.99; Al(s) -1.60 1.19 -0.04; Al(s) 1.72 -1.14 -0.01; Co(s) 1.04 1.33 -0.12; Co(s) -0.85 -1.27 -0.14; Al(s) 0.00 3.59 0.00"}}, "doubts": ["Some of these results are doubtful; see the notes after them."], "notes_on_the_results": {"doubts": ["CoCl* has a moment, but r²SCAN+rVV10 would make the whole slab a magnet. So that method ran without spin, and its energy includes rev-vdW-DF2's change with spin, of -0.49 eV.", "CoCl* had the program's warning on its electronic state: lower energy magnetic state.", "Co* has a moment, but r²SCAN+rVV10 would make the whole slab a magnet. So that method ran without spin, and its energy includes rev-vdW-DF2's change with spin, of -0.68 eV.", "Co* has a moment in RPBE that differs from rev-vdW-DF2's by over 2 μB, so that energy may include the slab's own magnetism.", "Co* had the program's warning on its electronic state: unconfirmed state.", "The top has a moment, but r²SCAN+rVV10 would make the whole slab a magnet. So that method ran without spin, and its energy includes rev-vdW-DF2's change with spin, of -0.49 eV.", "The top had the program's warning on its electronic state: lower energy magnetic state, unconfirmed state."]}, "run_times": ["a search for a fragment's poses with the learned potential PET-MAD (66 atoms): 96 s on 16 vCPUs (AMD EPYC).", "a search for a step's saddles with the learned potential PET-MAD (66 atoms): 377 s on 16 vCPUs (AMD EPYC).", "rev-vdW-DF2 search for a saddle and its ends in our DFT code, with the learned potential PET-MAD choosing the steps, 2 runs (66 atoms): 591 to 901 s each on 16 vCPUs (AMD EPYC).", "rev-vdW-DF2 relaxation of a slab in our DFT code (64 atoms): 17 s on 16 vCPUs (AMD EPYC).", "rev-vdW-DF2 single point on a slab in our DFT code, with a search for lower electronic states, 4 runs (64 to 66 atoms): 11 to 621 s each on 16 vCPUs (AMD EPYC).", "r²SCAN+rVV10 single point on a slab in our DFT code, with a search for lower electronic states, 2 runs (64 to 66 atoms): 62 to 111 s each on 16 vCPUs (AMD EPYC).", "optB88-vdW single point on a slab in our DFT code, with a search for lower electronic states, 2 runs (64 to 66 atoms): 23 to 842 s each on 16 vCPUs (AMD EPYC).", "RPBE single point on a slab in our DFT code, with a search for lower electronic states, 2 runs (64 to 66 atoms): 15 to 423 s each on 16 vCPUs (AMD EPYC).", "searches for saddles and their ends with a learned potential, and not DFT (66 atoms): 13 s on one shared H100.", "rev-vdW-DF2 force constants of an adsorbate by finite differences in our DFT code (66 atoms): 312 s on 16 vCPUs (AMD EPYC)."]}